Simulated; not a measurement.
{"formula": "Cs2PbS2", "space_group": "P2_1/c", "property": "relaxed structure and formation energy", "method": {"name": "r²SCAN+rVV10", "program": "dft"}, "notes": ["The values with spin–orbit coupling rest on a further run, with no atom moved. All the others leave it out. In our tests on four compounds of Pb, formation energies lay 0.12 eV per atom below measured enthalpies on average without the coupling, and 0.03 below with it.", "The hull is built from a list of measured and predicted phases of these elements, in the same method. Most of those were relaxed by a learned potential and then loosely by DFT, which in a few left the potential's cell as it was.", "Without spin–orbit coupling, which lowers free atoms of Tl, Pb, Bi and Po, the cohesive energy is too high.", "A label such as Cs1 counts that element's sites, in the structure's order.", "The formation energy is relative to bcc Cs, fcc Pb and orthorhombic S₈.", "The gap in r²SCAN+rVV10 is typically 20 to 30% too narrow, by our tests.", "With spin–orbit coupling a gap in r²SCAN+rVV10 is usually too narrow, so it needn't be nearer the real one than the gap without."], "caution": "Some of these results are doubtful; see the notes after them.", "values": {"formation_energy_eV_per_atom": -1.085, "energy_above_hull_meV_per_atom": 4, "cohesive_energy_eV_per_atom": 3.25, "band_gap_eV": 2.01, "gap_is_direct": true, "least_direct_gap_eV": 2.01, "density_g_per_cm3": 4.75, "volume_Å3_per_atom": 37.57, "magnetic_order": "none", "formation_energy_with_spin_orbit_eV_per_atom": -1.058, "band_gap_with_spin_orbit_eV": 1.83, "least_direct_gap_with_spin_orbit_eV": 1.83, "dimensions_of_bonding": 3, "is_polar": false, "nearest_neighbours_Å": {"Pb–S": 2.63, "Cs–S": 3.44}, "neighbours": {"Cs1": "5 S at 3.44 to 4.02 Å, 2 Pb at 3.73 and 3.91 Å and 2 Cs at 3.88 and 3.94 Å", "Cs2": "5 S at 3.50 to 3.68 Å [1 more S at 4.38 Å]", "Pb": "3 S (1 at 2.63, 1 at 2.66 and 1 at 2.70 Å) [PbS₃ trigonal pyramid]", "S1": "1 Pb at 2.63 Å and 6 Cs at 3.44 to 3.65 Å", "S2": "2 Pb at 2.66 and 2.70 Å (89° apart) and 4 Cs at 3.50 to 4.02 Å"}, "shortest_distances_of_other_pairs_Å": {"Pb–Pb": 3.74}, "lowest_mixture_of_other_formulas": [{"formula": "Cs6Pb2S5", "space_group": "P-1", "share_of_atoms": 0.65, "formation_energy_eV_per_atom": -1.154, "structure_is_by_analogy": true}, {"formula": "Cs2Pb2S3", "space_group": "C2/c", "share_of_atoms": 0.35, "formation_energy_eV_per_atom": -0.968, "structure_is_from": "our own calculations"}], "energy_above_that_mixture_meV_per_atom": 4}, "structure": {"cell": {"a": 10.095, "b": 8.684, "c": 8.986, "beta": 107.46}, "sites": [["Cs", "4e", 0.0566, 0.2137, 0.0326], ["Cs", "4e", 0.3162, 0.6459, 0.9748], ["Pb", "4e", 0.3563, 0.1274, 0.8843], ["S", "4e", 0.1391, 0.5454, 0.2526], ["S", "4e", 0.432, 0.4874, 0.6776]], "relaxed_in": "r²SCAN+rVV10", "before_relaxation": {"source": "a calculated one from the Alexandria database", "space_group": "P2_1/c", "cell": {"a": 11.105, "b": 9.078, "c": 8.7, "beta": 106.13}, "sites": [["Cs", "4e", 0.0353, 0.2371, 0.017], ["Cs", "4e", 0.3273, 0.6499, 0.9984], ["Pb", "4e", 0.3547, 0.1222, 0.9258], ["S", "4e", 0.1516, 0.5377, 0.2814], ["S", "4e", 0.459, 0.5305, 0.6953]]}}, "notes_on_the_results": {"notes": ["DFT reaches this structure both by itself and after a learned potential has taken the relaxation's first steps. No distortion of lower symmetry was looked for, except any that an order of spins or orbitals brings, so the crystal may be unstable against one.", "The crystal's relaxation moved far from the starting structure.", "Through its 3 S, Pb shares an edge with 1 Pb. That count leaves out Cs.", "Another structure of this formula, one built by analogy with a form of Cs₂PbO₂, in space group P-1, lies 6 meV per atom above the crystal.", "No moments survive from a start with parallel spins.", "The band gap is direct, at Γ."], "on_the_method": {"known_error": "On compounds with a large volume per atom in our tests, it missed measured formation enthalpies by 0.06 eV per atom and volumes by 1.7% on average. Its competing phases and elements may have used any of our builds. Put on one zero, their energies agreed within 0.13 meV per atom in nine of ten, but about one magnetic run in fifty ended in another state."}}, "run_times": {"relaxation_and_ground_state": ["The learned potential PET-MAD, first guess at the structure, which DFT may not use (20 atoms): 20 s on 4 vCPUs (AMD EPYC).", "r²SCAN+rVV10 single point, 2 runs (20 atoms, 18 k-points, spin-polarised): 9 s each on 16 vCPUs (AMD EPYC).", "r²SCAN+rVV10 single point (20 atoms, 12 k-points): 16 s on 4 vCPUs (Intel Xeon).", "r²SCAN+rVV10 relaxation, 4 runs (20 atoms): from 6 s (12 k-points, 2 steps) to 31 s (12 k-points, 7 steps) on 16 vCPUs, summing to 76 s.", "r²SCAN+rVV10 single point with band energies, 2 runs (20 atoms, 18 k-points): 14 s (bands at 5 k-points) and 42 s (bands at 59 k-points) on 16 vCPUs (Intel Xeon).", "r²SCAN+rVV10+SOC single point with band energies, 2 runs (20 atoms, 12 k-points): 17 s (with a search for the band edges over many further k-points) and 20 s (bands at 13 k-points) on 16 vCPUs (AMD EPYC).", "Together these used 52 vCPU-minutes."]}}